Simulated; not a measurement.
{"material": "amorphous SiO₂/largely crystalline HfO₂ with an oxide layer of 75% Eu and 25% La", "family": "dipole layers between amorphous silica and largely crystalline hafnia", "design": {"dopant": "Eu", "codopant": "La", "share": 25}, "added_cations_1e14_per_cm2": {"Eu": 5.44, "La": 1.81}, "method": "Learned potentials made this structure. NEP89 quenched the two films, and PET-MAD relaxed them, and then, with every mass set to 25 u, melted the middle of the stack at 5000 K, held it at 3200 K for 4.5 ps, cooled it to 1400 K in 9 ps and then to 100 K, and relaxed it. r²SCAN in VASP at 420 eV (PAW, Γ point, dipole correction) then relaxed it for up to 12 steps, towards 0.12 eV/Å. Atoms tagged 0 stayed where the potentials put them, and those tagged 2 moved as one body. A threshold shift is the vacuum step of a blank, which is the same stack with a layer of HfO₂, less this stack's. The learned potential is poor for open 4f shells, so it melted Y in place of Eu, and only the DFT relaxation tells the two apart. There Eu is trivalent, with its 4f electrons held in the core, so their levels are left out of the gap. Our DFT code has no PAW file of Eu, Gd or Yb with 4f in the core, so VASP calculated these cells. The undoped ones are our DFT code's.", "check_against_measurements": "This method missed its check: for six elements, differences between mean shifts were 0.32 V off, where 0.25 was allowed and predicting no change gives 0.44. That supports a large change's direction, and not its size. The other quantities are unchecked. No measured shift was compared for Eu.", "limits": "There is no silicon channel, gate metal or fixed charge, and the layer was put at the interface by hand. The potentials have no explicit long-range electrostatics. PET-MAD's energies favour large dipoles more than r²SCAN's do, so it probably exaggerates differences between layers. The slab's free faces can set its gap. The melt's height is fixed by an assumed volume for each oxide, which the added thickness mostly repeats.", "note": "This is one small glass. Its step scatters from glass to glass by 0.6 to 1.2 V, depending on the layer, so only the mean of many is a prediction. A state's shares are of its weight inside VASP's PAW spheres, and another division would give other shares.", "zero_of_the_shifts": "The blank only adds HfO₂ to HfO₂, which should shift nothing, yet its vacuum step lies 0.26 ± 0.05 V from that of the stack with no layer, for an unknown cause. So the zero of these shifts is unsure by about that much, and those from the blank were mostly more negative than the measured ones.", "threshold_shift_of_all_cells_V": {"mean": -0.453, "standard_error": 0.068, "cells": 128, "mean_from_the_stack_with_no_layer": -0.188}, "r2SCAN": {"vacuum_step_hafnia_less_silica_eV": -0.93, "slab_gap_eV": 4.404, "highest_filled_state_shares": {"O": 0.95, "Si": 0.0, "Hf": 0.05, "Eu": 0.0, "La": 0.0}, "lowest_empty_state_shares": {"O": 0.17, "Si": 0.01, "Hf": 0.33, "Eu": 0.34, "La": 0.14}, "threshold_shift_V": -0.9, "largest_force_left_eV_per_angstrom": 0.492, "dopants": {"Eu": {"effective_coordination_number": 5.67, "oxygen_bond_angstrom": 2.336, "share_of_its_oxygens_on_Si": 0.4, "share_of_its_oxygens_on_Hf": 0.57}, "La": {"effective_coordination_number": 5.52, "oxygen_bond_angstrom": 2.44, "share_of_its_oxygens_on_Si": 0.38, "share_of_its_oxygens_on_Hf": 0.62}}, "Si_O_Si_bridges": 43, "oxygens_on_one_Si": 11, "O_O_bonds": 0}, "structure_from_the_learned_potentials": {"cell_angstrom": [10.5, 10.5, 29.0], "elements": "O O Si O O Si O O O O Si Si O Si O O Si Si Si O Si O O O Si Si O O O O Si Si O O O O Si O O O O O Si O Si Si O Si O O O O Si O O O O O O O O Si O Si Si Si O O Si O O O O O Hf O O O O O O Hf Hf Hf Hf O Hf Hf O O O O O O O Hf O Hf O O O O O O Hf O Hf Hf O O Hf O Hf O O O O O Hf Hf Hf O O Hf O O O Hf O O O Hf Hf O O Hf O O O O Hf Hf O O O O O O O Eu La O La Eu O Eu O O Eu O O O Eu Eu", "tags": "10011100110111100111001010010100011010000001010000110001011001111111010121122121211112211111222221211221122211222122111111112222111221221211222211111111111111111111", "positions_angstrom": [[0.181, 4.995, 11.962], [4.109, 6.675, 7.315], [1.584, 4.051, 7.839], [8.875, 10.042, 12.317], [7.411, 7.69, 13.017], [0.723, 3.507, 12.147], [2.352, 7.379, 5.562], [8.678, 5.124, 7.456], [2.212, 10.417, 9.586], [9.109, 3.179, 9.505], [1.629, 8.667, 6.283], [7.18, 3.577, 12.688], [2.818, 9.009, 14.778], [0.917, 9.562, 9.171], [6.254, 0.006, 12.104], [1.655, 8.47, 7.909], [7.398, 9.168, 8.372], [2.843, 10.483, 14.053], [7.677, 10.455, 11.291], [2.305, 3.324, 11.826], [3.836, 0.393, 6.14], [2.869, 3.189, 7.371], [1.232, 0.321, 14.021], [0.127, 3.354, 7.674], [6.01, 7.167, 12.413], [7.943, 5.652, 6.092], [7.91, 9.407, 5.272], [3.742, 4.652, 14.989], [6.96, 10.434, 7.451], [0.24, 8.573, 10.21], [5.672, 6.67, 7.735], [6.789, 10.482, 5.831], [5.194, 10.15, 5.59], [10.326, 0.498, 9.199], [4.927, 8.294, 11.987], [5.534, 3.272, 6.497], [5.216, 4.974, 14.476], [0.074, 8.82, 5.795], [6.182, 8.06, 8.431], [6.534, 6.389, 6.404], [7.602, 4.289, 5.219], [2.514, 9.981, 5.888], [3.943, 3.288, 6.141], [4.681, 10.245, 10.131], [9.007, 8.393, 5.997], [4.792, 9.857, 11.697], [3.984, 0.674, 7.746], [2.973, 6.073, 6.309], [8.116, 2.613, 7.122], [3.692, 1.853, 5.386], [10.421, 2.167, 11.463], [1.88, 4.164, 9.439], [9.042, 3.619, 7.97], [3.614, 4.779, 5.487], [7.008, 1.477, 5.186], [6.322, 6.394, 11.018], [8.846, 6.849, 5.444], [0.462, 3.198, 13.769], [6.693, 3.88, 11.118], [8.65, 8.45, 7.596], [5.913, 5.393, 8.703], [3.611, 0.644, 9.309], [8.092, 1.242, 10.456], [9.593, 1.71, 10.074], [3.046, 3.566, 10.406], [5.814, 5.021, 10.323], [8.194, 4.653, 13.319], [4.258, 4.624, 10.557], [7.038, 2.917, 5.956], [7.694, 9.317, 10.021], [1.665, 5.462, 7.06], [3.557, 10.425, 12.557], [0.443, 5.948, 23.808], [9.082, 3.854, 18.012], [2.582, 4.175, 19.611], [8.083, 7.689, 21.799], [5.363, 0.694, 21.994], [3.985, 4.192, 18.1], [8.128, 2.437, 23.753], [6.65, 5.969, 19.944], [0.438, 2.448, 23.813], [5.256, 5.915, 18.464], [2.688, 7.581, 19.615], [0.948, 8.34, 15.042], [7.662, 3.924, 16.341], [0.436, 9.451, 23.814], [6.836, 4.188, 23.38], [7.853, 7.642, 19.615], [6.692, 9.318, 19.698], [3.965, 7.483, 18.095], [6.52, 7.431, 17.814], [7.68, 2.053, 12.973], [8.084, 4.186, 21.795], [8.128, 9.434, 23.759], [5.363, 4.194, 21.99], [1.585, 7.699, 23.385], [0.113, 0.696, 21.997], [2.743, 0.841, 19.631], [2.833, 7.705, 21.798], [4.033, 2.456, 20.131], [8.903, 5.489, 15.988], [8.083, 0.686, 21.801], [5.363, 7.697, 21.992], [9.276, 2.51, 20.208], [5.377, 2.469, 18.429], [0.111, 7.698, 21.998], [4.248, 2.444, 22.28], [6.834, 7.689, 23.383], [3.636, 2.148, 9.897], [1.277, 3.706, 17.75], [1.583, 0.698, 23.388], [8.133, 5.933, 23.754], [9.499, 2.443, 22.282], [5.678, 2.688, 16.342], [5.687, 2.442, 23.808], [2.879, 9.45, 23.758], [9.104, 0.799, 18.19], [9.259, 9.414, 20.066], [7.928, 4.226, 19.738], [10.204, 9.508, 18.137], [10.486, 2.324, 18.615], [9.06, 7.741, 17.954], [1.217, 8.289, 18.517], [7.736, 0.622, 19.684], [2.834, 4.197, 21.794], [2.884, 5.949, 23.749], [2.881, 2.452, 23.756], [9.501, 5.943, 22.281], [1.125, 0.554, 18.41], [0.896, 6.567, 15.865], [6.402, 0.78, 18.162], [9.497, 9.446, 22.285], [6.832, 0.689, 23.385], [6.764, 2.481, 19.957], [5.69, 5.942, 23.804], [4.251, 5.945, 22.276], [9.21, 5.897, 20.036], [0.113, 4.193, 21.996], [3.996, 5.879, 20.137], [3.617, 9.495, 19.984], [1.588, 4.196, 23.383], [4.246, 9.446, 22.283], [5.686, 9.442, 23.811], [2.834, 0.703, 21.801], [3.807, 1.128, 17.944], [3.812, 1.054, 14.834], [5.814, 3.633, 13.676], [5.217, 6.22, 13.445], [1.522, 5.846, 19.455], [6.219, 1.218, 14.87], [2.992, 2.926, 16.062], [10.351, 7.581, 13.56], [7.617, 7.706, 15.711], [9.341, 7.948, 11.702], [1.468, 2.497, 20.02], [5.287, 9.426, 17.863], [6.355, 9.644, 15.833], [6.248, 5.41, 15.682], [9.703, 1.354, 13.782], [6.592, 4.265, 18.12], [10.103, 9.35, 16.085], [8.322, 2.235, 15.484], [10.477, 5.894, 17.812], [10.126, 5.342, 14.103]]}, "structure_after_r2SCAN": {"cell_angstrom": [10.5, 10.5, 29.0], "elements": "O O Si O O Si O O O O Si Si O Si O O Si Si Si O Si O O O Si Si O O O O Si Si O O O O Si O O O O O Si O Si Si O Si O O O O Si O O O O O O O O Si O Si Si Si O O Si O O O O O Hf O O O O O O Hf Hf Hf Hf O Hf Hf O O O O O O O Hf O Hf O O O O O O Hf O Hf Hf O O Hf O Hf O O O O O Hf Hf Hf O O Hf O O O Hf O O O Hf Hf O O Hf O O O O Hf Hf O O O O O O O Eu La O La Eu O Eu O O Eu O O O Eu Eu", "tags": "10011100110111100111001010010100011010000001010000110001011001111111010121122121211112211111222221211221122211222122111111112222111221221211222211111111111111111111", "positions_angstrom": [[0.101, 4.566, 11.754], [4.109, 6.675, 7.315], [1.584, 4.051, 7.839], [8.71, 9.921, 12.254], [7.218, 7.521, 12.908], [0.702, 3.13, 12.044], [2.352, 7.379, 5.562], [8.678, 5.124, 7.456], [2.168, 10.466, 9.571], [9.143, 3.116, 9.487], [1.629, 8.667, 6.283], [6.998, 3.172, 12.366], [2.655, 8.613, 14.595], [0.912, 9.568, 9.102], [6.045, -0.246, 12.064], [1.655, 8.47, 7.909], [7.398, 9.168, 8.372], [2.676, 10.028, 13.783], [7.519, 10.604, 11.349], [2.304, 3.055, 11.762], [3.836, 0.393, 6.14], [2.869, 3.189, 7.371], [1.065, -0.173, 13.743], [0.127, 3.354, 7.674], [5.922, 6.942, 12.19], [7.943, 5.652, 6.092], [7.91, 9.407, 5.272], [3.393, 4.354, 14.396], [6.96, 10.434, 7.451], [0.22, 8.585, 10.13], [5.672, 6.67, 7.735], [6.789, 10.482, 5.831], [5.194, 10.15, 5.59], [10.307, 0.423, 8.964], [4.914, 7.98, 11.506], [5.534, 3.272, 6.497], [4.9, 4.663, 14.009], [0.074, 8.82, 5.795], [6.182, 8.06, 8.431], [6.534, 6.389, 6.404], [7.602, 4.289, 5.219], [2.514, 9.981, 5.888], [3.943, 3.288, 6.141], [4.658, 10.141, 9.984], [9.007, 8.393, 5.997], [4.693, 9.547, 11.466], [3.984, 0.674, 7.746], [2.973, 6.073, 6.309], [8.116, 2.613, 7.122], [3.692, 1.853, 5.386], [10.403, 1.828, 11.339], [1.909, 4.132, 9.435], [9.042, 3.619, 7.97], [3.614, 4.779, 5.487], [7.008, 1.477, 5.186], [6.539, 6.078, 10.982], [8.846, 6.849, 5.444], [0.464, 2.838, 13.679], [6.635, 3.558, 10.804], [8.65, 8.45, 7.596], [5.913, 5.393, 8.703], [3.597, 0.623, 9.283], [8.051, 1.106, 10.188], [9.567, 1.569, 9.913], [3.058, 3.492, 10.393], [5.821, 4.842, 10.224], [8.043, 4.072, 13.162], [4.256, 4.573, 10.564], [7.038, 2.917, 5.956], [7.605, 9.291, 10.022], [1.665, 5.462, 7.06], [3.378, 9.897, 12.307], [-0.104, 5.589, 23.204], [8.61, 3.492, 17.494], [2.097, 3.792, 19.03], [7.536, 7.33, 21.195], [4.816, 0.335, 21.39], [3.509, 3.837, 17.522], [7.58, 2.079, 23.15], [6.136, 5.606, 19.401], [-0.11, 2.089, 23.209], [4.759, 5.545, 17.908], [2.186, 7.199, 19.056], [0.692, 8.097, 14.677], [7.28, 3.62, 15.831], [-0.111, 9.092, 23.21], [6.288, 3.83, 22.777], [7.279, 7.315, 19.058], [6.157, 9.006, 19.136], [3.411, 7.052, 17.521], [5.985, 7.08, 17.34], [7.434, 1.578, 12.52], [7.536, 3.828, 21.192], [7.58, 9.075, 23.156], [4.815, 3.835, 21.387], [1.038, 7.34, 22.781], [-0.435, 0.337, 21.393], [2.242, 0.501, 19.052], [2.286, 7.346, 21.194], [3.522, 2.113, 19.545], [8.509, 5.199, 15.572], [7.536, 0.327, 21.197], [4.815, 7.338, 21.389], [8.758, 2.149, 19.63], [4.9, 2.13, 17.84], [-0.437, 7.34, 21.394], [3.7, 2.086, 21.676], [6.286, 7.33, 22.78], [3.719, 2.12, 9.851], [0.816, 3.334, 17.214], [1.036, 0.34, 22.784], [7.585, 5.574, 23.15], [8.951, 2.084, 21.679], [5.258, 2.44, 15.8], [5.139, 2.083, 23.204], [2.331, 9.091, 23.155], [8.616, 0.456, 17.638], [8.722, 9.085, 19.507], [7.416, 3.88, 19.167], [9.7, 9.189, 17.624], [9.992, 1.975, 18.075], [8.52, 7.489, 17.413], [0.658, 7.902, 18.032], [7.207, 0.277, 19.086], [2.287, 3.838, 21.191], [2.336, 5.59, 23.145], [2.334, 2.093, 23.153], [8.953, 5.584, 21.678], [0.629, 0.192, 17.869], [0.567, 6.326, 15.488], [5.923, 0.455, 17.516], [8.949, 9.087, 21.682], [6.285, 0.33, 22.782], [6.255, 2.128, 19.36], [5.143, 5.584, 23.201], [3.703, 5.587, 21.673], [8.677, 5.571, 19.46], [-0.435, 3.835, 21.393], [3.503, 5.506, 19.56], [3.077, 9.135, 19.387], [1.041, 3.837, 22.779], [3.699, 9.087, 21.68], [5.138, 9.083, 23.208], [2.286, 0.344, 21.198], [3.306, 0.808, 17.38], [3.547, 0.691, 14.484], [5.581, 3.333, 13.233], [4.993, 5.987, 13.079], [1.054, 5.467, 19.0], [5.915, 0.742, 14.564], [2.554, 2.642, 15.473], [10.238, 7.329, 13.135], [7.192, 7.36, 15.301], [9.091, 7.877, 11.344], [0.961, 2.135, 19.461], [4.679, 9.064, 17.295], [5.855, 9.206, 15.362], [5.863, 5.087, 15.258], [9.566, 0.951, 13.737], [6.127, 3.936, 17.573], [9.748, 9.154, 15.561], [7.975, 1.865, 15.137], [9.99, 5.635, 17.4], [9.968, 5.127, 13.806]]}, "run_times": ["melt and quench of 2 cells with the learned potential PET-MAD, 64 runs (164 atoms): 1,841 to 7,386 s each on 4 vCPUs (AMD EPYC, Intel Xeon).", "r²SCAN relaxation in VASP, 128 runs (164 atoms): 1,684 to 7,032 s each on 16 vCPUs (AMD EPYC, Intel Xeon).", "HSE06 single point in VASP, 4 runs (164 atoms): 1,469 to 5,395 s each on 16 vCPUs (AMD EPYC, Intel Xeon)."]}